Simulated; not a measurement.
{"formula": "Sn2(PO4)Cl", "space_group": "Ama2", "property": "dielectric response", "method": {"name": "r²SCAN perturbation theory, at 0 K", "program": "dft", "known_error": "In our tests against measurements, in r²SCAN, electronic permittivities of main-group and closed-shell compounds were typically 4% too high (65 crystals), and static ones from 20 to 40 were 16% off (20, mostly measured at room temperature)."}, "notes": ["The indices and the reflectance, at normal incidence, hold well below the gap and above the vibrations, and the polarisability is by Clausius and Mossotti's relation. A single permittivity is a mean over directions, and the single index and the reflectance follow from the mean electronic permittivity. The principal indices are listed lowest first, and the birefringence is their spread.", "Tensors have x along a and y in the plane of a and b, and a Born tensor is that of the atom at its site's listed position, with a row for each direction of the field. An element's sites are numbered in the structure's order.", "The listed frequencies are harmonic, at Γ and transverse, with each degenerate set given once. Stability away from Γ wasn't calculated.", "The static permittivity is for a cell that keeps its shape, so it leaves out any part from a piezoelectric strain.", "The values leave out spin–orbit coupling.", "The remaining notes are on the crystal's structure and ground state.", "The gap in r²SCAN is typically 20 to 30% too narrow, by our tests."], "values": {"static_permittivity": 23.9, "electronic_permittivity": 4.1, "ionic_permittivity": 19.8, "refractive_index": 2.02, "principal_refractive_indices": [1.989, 1.992, 2.09], "birefringence": 0.101, "reflectance_below_the_gap": 0.115, "electronic_polarisability_Å3_per_formula_unit": 17.3, "static_permittivity_tensor": [[35.0, 0, 0], [0, 23.8, 0], [0, 0, 12.9]], "electronic_permittivity_tensor": [[3.95, 0, 0], [0, 4.37, 0], [0, 0, 3.97]], "born_charges_e": [{"site": "Sn", "mean": 3.34, "tensor": [[3.71, 0.14, 0.06], [-0.01, 3.21, 0.12], [0.33, 0.15, 3.09]]}, {"site": "P", "mean": 4.19, "tensor": [[3.55, 0, 0], [0, 4.83, 0.41], [0, -0.04, 4.18]]}, {"site": "O1", "mean": -2.38, "tensor": [[-2.58, 0, 0], [0, -3.71, -0.15], [0, 0.05, -0.85]]}, {"site": "O2", "mean": -2.36, "tensor": [[-2.67, 0, 0], [0, -1.61, -0.98], [0, -1.01, -2.79]]}, {"site": "O3", "mean": -2.11, "tensor": [[-2.19, -0.72, 0.92], [-0.67, -1.63, 0.66], [0.92, 0.76, -2.52]]}, {"site": "Cl", "mean": -1.89, "tensor": [[-1.33, 0.13, 0], [-0.08, -2.67, 0], [0, 0, -1.67]]}], "infrared_active_frequencies_cm-1": [34, 42, 50, 63, 85, 91, 93, 95, 108, 116, 125, 157, 161, 168, 184, 186, 189, 235, 239, 302, 408, 420, 421, 517, 517, 542, 542, 604, 921, 921, 951, 953, 1009, 1011, 1063], "permittivity_that_each_adds": [0.5, 0.36, 2.21, 6.73, 3.2, 0.2, 0.23, 0.03, 0.28, 1.62, 0.86, 0.32, 0.19, 0.23, 0.5, 0.27, 0.16, 0.37, 0.22, 0.49, 0.0, 0.07, 0.01, 0.03, 0.02, 0.01, 0.02, 0.1, 0.17, 0.07, 0.02, 0.01, 0.11, 0.06, 0.12], "other_optical_frequencies_cm-1": [52, 60, 83, 121, 164, 201, 353, 407, 627, 1115], "highest_polar_longitudinal_frequency_cm-1": 1117}, "structure": {"cell": {"a": 13.34, "b": 8.904, "c": 4.81}, "sites": [["Sn", "8c", 0.111, 0.1964, 0], ["P", "4b", 0.25, 0.3658, 0.4838], ["O", "4b", 0.25, 0.0404, 0.977], ["O", "4b", 0.25, 0.3133, 0.1748], ["O", "8c", 0.1546, 0.3076, 0.6228], ["Cl", "4a", 0, 0, 0.5882]], "relaxed_in": "r²SCAN", "starting_structure": "a calculated one from the Materials Project"}, "ground_state": {"method": "r²SCAN", "program": "dft", "energy_above_hull_meV_per_atom": 0, "magnetic_order": "none"}, "notes_on_the_results": {"notes": ["Of the 19.8 that the ions add to the mean permittivity, 6.73 comes from the vibration at 63 cm⁻¹ (kinetic energy 54% Cl and 42% Sn), 3.20 from that at 85 cm⁻¹ (65% O, 20% Cl and 12% Sn) and 2.21 from that at 50 cm⁻¹ (84% Sn and 12% Cl). The lowest vibration that adds 0.1 or more is at 34 cm⁻¹ (78% Sn and 14% O), and adds 0.50. The polar vibrations' mean frequency, weighted by what each adds and taken over inverse squares, is 70 cm⁻¹.", "The lowest optical vibration's kinetic energy is 78% Sn and 14% O, and the highest one's 58% O and 42% P."]}, "run_times": {"this_property": ["r²SCAN DFPT Γ-point phonons, permittivity and Born charges with their ground state (16 atoms, 30 k-points, further k-points of its own for the field's response): 40 s on 16 vCPUs (AMD EPYC).", "r²SCAN DFPT Γ-point phonons with their ground state (16 atoms, 120 k-points): 64 s on 16 vCPUs (AMD EPYC).", "Together these used 28 vCPU-minutes."]}}